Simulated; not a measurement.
{"formula": "AlSiP3", "space_group": "Pnma", "property": "point defect", "of": {"defect": "S on P's site", "site": ["P", "4c", 0.1136, 0.25, 0.0878]}, "method": {"name": "HSE06 supercell at one k-point, with the atoms held where r²SCAN left them after a search in PBEsol, and corrected for its size", "program": "VASP 6.6.1, with our DFT code for the band gap and the permittivities, and pydefect 0.10.1 for the correction", "known_error": "Twenty donors' levels were 0.13 eV from measured ones on average, but the eight deeper than 0.1 eV were 0.3 off and the worst 1.2."}, "notes": ["Only the nearest neighbours are listed, so longer bonds may be left out.", "A shallow level's depth isn't the hybrid's own, since the model takes its mass and permittivity from the study in r²SCAN."], "caution": "Some of these results are doubtful; see the notes after them.", "values": {"host_band_gap_eV": 0.87, "stable_charges": [1, 0], "transition_levels": [{"charges": "+1/0", "above_valence_band_eV": 0.86, "below_conduction_band_eV": 0.01, "kind": "shallow donor"}]}, "structure": {"cell": {"a": 5.886, "b": 9.886, "c": 6.114}, "sites": [["Al", "4a", 0, 0, 0], ["Si", "4c", 0.0001, 0.25, 0.4378], ["P", "4c", 0.1136, 0.25, 0.0878], ["P", "8d", 0.1101, 0.0588, 0.6068]], "relaxed_in": "r²SCAN", "starting_structure": "a measured one from the Crystallography Open Database"}, "ground_state": {"method": "r²SCAN", "program": "our DFT code", "energy_above_hull_meV_per_atom": 12, "magnetic_order": "none"}, "notes_on_the_results": {"notes": ["Charges from +1 to −1 were calculated, in a supercell of 80 atoms whose images lie 11.8 Å apart. There, at one mean-value k-point, away from Γ, VASP relaxed 13 defect structures with PBEsol, and then, with r²SCAN, the best at each charge that the defect held. A relaxation stops, often at its first step in the second functional, once it is predicted to gain under 4 meV more in the first or 8 meV in the second, and that gain is counted. One that runs out of steps may have up to 50 meV left. The size correction (after Kumagai and Oba) uses a static permittivity of 15 to 22 by axis. Of two sites it is on the one that is lowest at a charge of +1, by 0.34 eV in PBEsol. Its other charges were started only there, and on another site its levels may differ.", "VASP then ran HSE06 on three of the defect's structures and on the perfect cell, with the atoms held. Those are the states that were stable in r²SCAN or might become so, and the hybrid hasn't tested any other charge. The valence-band top is the perfect cell's highest level, moved by r²SCAN's step from its k-point to the true top, and the gap of 0.9 eV is HSE06's by our DFT code.", "As the Fermi level rises through the gap, the defect's charge goes from +1 to 0. (+1/0) is shallow: no deeper state of its electron was found, and a hydrogen-like model with a calculated band mass of 0.31 free-electron masses binds it by roughly 0.014 eV. No negative state was found to be stable in the gap (though the crossing (+1/−1) lies only 0.16 eV inside the conduction band).", "Counting from the valence-band top, the study from r²SCAN's energies, in the same gap, has (+1/0) shallow, about 0.014 eV from the conduction-band bottom by a hydrogen-like model.", "At a charge of +1, it has 2 Si at 2.22 to 2.27 Å, where P had 2 Si at 2.24 to 2.28 Å and 2 Al at 2.62 Å (of which 2 Al are now 2.84 Å away).", "In HSE06 some of the charge is in a band at a charge of 0, so that state is left out.", "These further numbers aren't settled. A state at a charge of 0 isn't counted, since some of the charge is in a band. If it is counted, then by HSE06's own states, at +1, 0 and −1, (+1/0) lies 0.30 eV inside the conduction band. The energy of so spread an electron depends on the cell. At its one k-point, the perfect crystal's lowest empty level lies 0.56 eV above the conduction-band bottom, and the electron gains up to 0.09 eV by exchange with itself.", "The remaining notes are on the crystal's structure and ground state.", "At its size, the gap in r²SCAN is typically 20 to 40% too narrow, by our tests, and can be under half the real one."]}, "run_times": {"this_property": ["Our DFT code, r²SCAN single point (20 atoms, 36 k-points): 7 s on 4 vCPUs (AMD EPYC).", "Our DFT code, HSE06 single point with band energies (20 atoms, 75 k-points, bands at 6 k-points): 4.6 min on 16 vCPUs (AMD EPYC).", "Our DFT code, r²SCAN single point with band energies (20 atoms, 75 k-points, bands at 4 k-points): 11 s on 4 vCPUs (AMD EPYC).", "Our DFT code, r²SCAN DFPT Γ-point phonons, permittivity and Born charges with their ground state (20 atoms, 48 k-points, 280-point k-mesh for the density and further k-points of its own for the field's response): 88 s on 16 vCPUs (AMD EPYC).", "pydefect, finite-size charge corrections, 14 runs: 2 to 3 s each on 4 vCPUs (AMD EPYC), summing to 40 s.", "Its runs, timed or not, include those on the perfect crystal, and the semilocal search for the defect's structures."]}}